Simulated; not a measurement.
{"step": "MoOCl3* + Si* → MoOCl2* + SiCl*", "face": "Mo(110)", "about": "Part of a network of reactions for the thermal atomic layer deposition of Mo on itself. The slab was cut from the crystal at rev-vdW-DF2's lattice (a = 3.149 Å), and is 6.7 Å thick, with its lowest 50% of atoms held. In rev-vdW-DF2's tests of this slab with Cl, CO and an adatom, a finer k-mesh than the energies' moved an energy of adsorption by up to 0.03 eV (1.5%), a wider cell (where the site was the same) by 0.02 eV (0.8%), and more held layers by 0.02 eV (0.9%), where the percentages are of those energies' mean size. ", "method": "Plane-wave PAW DFT in our DFT code. rev-vdW-DF2 made the structures and vibrations, from starts that learned potentials proposed, and r²SCAN+rVV10, optB88-vdW and RPBE are single points on those structures. optB88-vdW is close kin to rev-vdW-DF2, so their agreement shows little, and RPBE has no dispersion, so it binds large fragments too weakly. A star marks what is adsorbed. Each fragment is alone in its cell on a clean face, where a film that grows is crowded and rough. Energies are electronic, with no zero-point energy unless they say so. The slab is Mo64, with its lowest 32 atoms held, in a cell of 1.12 nm² by 22.5 Å, with a dipole correction. Its k-mesh is 2×2 shifted for structures and 3×3 for energies, which are extrapolated from a Gaussian smearing of 0.2 eV. Each energy had a search for lower electronic states. rev-vdW-DF2's also tested for a magnet, and the other methods have spin only where it found one. Wavenumbers are with the slab held still, so by the reduced mass the stretch of a bond to one of its atoms is too low, by up to about half where that atom is much the lighter. Reactants and products are each at their lowest found, and apart, from runs that aren't among those timed here. For a metal complex that any cycle doses, a whole silane, H2, O2, O3 and N2O, that is only among the forms in which it lands from the gas. Atoms count as bonded within 1.22 times the sum of their covalent radii plus 0.1 Å, and hollows of different stacking aren't told apart.", "search": "The learned potential PET-MAD began 18 scans and 40 guesses with the bonds half made, and refined the lowest, which it also tried at 24 other places. Another learned potential climbed from 32 copies of the lowest tops. DFT tried 3 of the lowest paths, and a lower one may exist. Moves between sites and conformers are taken to be faster than the step. One calculator jumped between all these structures, which is the likely cause of any warning on its trajectory's energy.", "known_errors": ["Against 15 barriers of small molecules on Ru, Rh, Ir and NiAl, derived from measurements (three are those of functionals that match molecular beams, one of them RPBE), the mean absolute error was 0.41 eV (46% of the mean size) in rev-vdW-DF2, 0.50 (55%) in r²SCAN+rVV10, 0.35 (39%) in optB88-vdW and 0.16 (18%) in RPBE. On average rev-vdW-DF2 put the 7 from the gas 0.56 eV (77%) too low, the 5 splittings on the surface 0.29 eV (31%) too low and the 3 recombinations 0.28 eV (22%) too high. In rev-vdW-DF2, 29 differences between them of over 0.2 eV (0.87 on average) were 58% off, and 86% had the right sign. So rev-vdW-DF2 missed our pass mark (0.2 eV and 25%, with differences under 50% off and 85% right in sign). RPBE met it. Trends between faces are barely tested. No measured case had a halogen, a precursor or a large ligand, or was on Mo or a silicide.", "In all 26 whole reactions that were checked against tabulated enthalpies (of metal halides, carbonyls and RuO₄), all four methods put the way from the gaseous precursor to the film too far uphill, by a mean 1.6 to 1.9 eV a molecule (47% to 57% of the mean size). Their spread doesn't show this error, and how it's shared among the steps is unknown.", "A random 162 steps were searched again on PET-MAD alone, about three times as hard and from another seed. In rev-vdW-DF2 its top was over 0.1 eV lower (about 14% of a typical barrier) in 24, and that much higher in 11. Only 10 of the lower ones were converged saddles that lead to the products, and those were at most 0.5 eV lower.", "As a test of the program alone, VASP made r²SCAN+rVV10 single points on the same structures for 1099 steps of smaller fragments without spin. Its barriers differed from our DFT code's by a mean 0.004 eV (0.6% of their mean size), and by at most 0.03."], "outcome": "The top is a saddle that was converged on DFT's forces, with a negative curvature along its mode. DFT relaxations from its two sides gave the structures before and after it. Those could stop at 0.05 eV/Å, so either may be a shelf and no true minimum.", "top_above_the_reactants_eV": {"rev-vdW-DF2": 1.26, "r²SCAN+rVV10": 1.36, "optB88-vdW": 1.24, "RPBE": 1.07, "range": "0.29 eV, 24% of their mean size (0.12 eV without RPBE)"}, "reaction_energy_eV": {"rev-vdW-DF2": 0.5, "r²SCAN+rVV10": 0.61, "optB88-vdW": 0.45, "RPBE": -0.07, "range": "0.68 eV, 167% of their mean size (0.16 eV without RPBE)", "signs": "differ, but only by RPBE's"}, "rates": {"about": "By transition-state theory, at kT/h over the highest in free energy of the top and the two sides, with no tunnelling, diffusion or count of equivalent paths. Where two fragments meet, a constant is per site, and is to be multiplied by both coverages. The adsorbate's atoms vibrate harmonically on a rigid slab, with imaginary modes and those under 50 cm⁻¹ raised to that, which understates the entropy of what is loosely bound.", "°C": [200, 300, 400], "forward": {"rev-vdW-DF2_zero_point_change_to_the_top_eV": -0.01, "rev-vdW-DF2_prefactor_over_the_top_at_300_°C_per_s": "6.6e+12", "log10_rate_constant_per_s": {"rev-vdW-DF2": [-0.5, 1.9, 3.5], "r²SCAN+rVV10": [-1.6, 1.0, 2.7], "optB88-vdW": [-0.3, 2.0, 3.6], "RPBE": [1.5, 3.5, 4.9], "range": [3.1, 2.5, 2.2], "range_without_RPBE": [1.3, 1.0, 0.9]}}, "backward": {"rev-vdW-DF2_zero_point_change_to_the_top_eV": -0.02, "rev-vdW-DF2_prefactor_over_the_top_at_300_°C_per_s": "1.1e+12", "log10_rate_constant_per_s": {"rev-vdW-DF2": [4.2, 5.6, 6.5], "r²SCAN+rVV10": [4.2, 5.6, 6.6], "optB88-vdW": [3.8, 5.2, 6.3], "RPBE": [0.1, 2.2, 3.7], "range": [4.1, 3.4, 2.9], "range_without_RPBE": [0.4, 0.4, 0.3]}}}, "in_rev-vdW-DF2": {"apart": {"MoOCl3*": "Mo to 4 Mo; Cl to 3 Mo; Cl to 2 Mo (×2); O to 3 Mo", "Si*": "Si to 4 Mo", "MoOCl2*": "Mo to 4 Mo; Cl to 1 Mo (×2); O to 3 Mo", "SiCl*": "Si to 4 Mo"}, "along_the_path": {"before": {"eV_against_the_top_on_the_structures_mesh": -1.14, "parting_Mo1–Cl4_Å": 2.55, "forming_Cl4–Si6_Å": 3.72, "bonded": "Mo to 4 Mo; Cl to 3 Mo; Cl to 2 Mo (×2); O to 3 Mo; Si to 4 Mo"}, "top": {"eV_against_the_top_on_the_structures_mesh": 0.0, "parting_Mo1–Cl4_Å": 4.22, "forming_Cl4–Si6_Å": 2.2, "bonded": "Mo to 3 Mo; Cl to 3 Mo; Cl to 2 Mo; O to 3 Mo; Si to 4 Mo"}, "after": {"eV_against_the_top_on_the_structures_mesh": -0.43, "parting_Mo1–Cl4_Å": 5.63, "forming_Cl4–Si6_Å": 2.08, "bonded": "Mo to 3 Mo; Cl to 3 Mo; Cl to 2 Mo; O to 3 Mo; Si to 4 Mo"}}, "at_the_top": {"bonds_to_the_slab_Å": {"Mo1–Mo(s)": [2.36, 2.61, 2.81], "Cl2–Mo(s)": [2.62, 2.71, 2.86], "Cl3–Mo(s)": [2.6, 2.66], "O5–Mo(s)": [2.07, 2.12, 2.16], "Si6–Mo(s)": [2.45, 2.46, 2.67, 2.91]}, "own_bonds_Å": {"Mo1–Cl2": 2.54, "Mo1–Cl3": 2.44, "Mo1–O5": 2.17, "Cl4–Si6": 2.2}, "bader_charge_e": -2.08, "bader_charges_e": {"Mo1": 0.7, "Cl2": -0.62, "Cl3": -0.58, "Cl4": -0.7, "O5": -1.09, "Si6": 0.22}, "work_function_eV": {"clean": 4.84, "with_it": 4.64}, "d_band_centre_of_the_bonded_atoms_when_clean_eV": -0.21, "largest_move_of_a_slab_atom_Å": 0.21, "wavenumbers_cm-1": "67i 53 68 91 98 124 142 156 172 186 208 230 277 280 314 353 394 443", "structure_Å": "Mo1 0.00 0.00 1.95; Cl2 -1.02 2.31 2.20; Cl3 0.86 -2.25 2.34; Cl4 4.05 0.39 3.09; O5 -1.82 -1.04 1.41; Si6 5.54 -0.62 1.82; Mo(s) -1.68 0.57 0.03; Mo(s) -0.57 -2.05 0.11; Mo(s) 1.21 0.54 -0.01; Mo(s) -2.49 3.10 0.06; Mo(s) 0.27 3.09 0.06; Mo(s) 2.12 -2.08 0.08; Mo(s) 7.55 -1.96 0.20; Mo(s) 3.89 0.59 0.10; Mo(s) 4.80 -2.09 0.00; Mo(s) 6.55 0.65 -0.03"}}, "run_times": ["a search for a fragment's poses with the learned potential PET-MAD (69 atoms): 358 s on 16 vCPUs (AMD EPYC).", "a search for a step's saddles with the learned potential PET-MAD (70 atoms): 1,532 s on 16 vCPUs (AMD EPYC).", "rev-vdW-DF2 search for a saddle and its ends in our DFT code, with the learned potential PET-MAD choosing the steps (70 atoms): 6,243 s on 16 vCPUs (AMD EPYC).", "rev-vdW-DF2 relaxation of a slab in our DFT code (64 atoms): 29 s on 16 vCPUs (AMD EPYC).", "rev-vdW-DF2 single point on a slab in our DFT code, with a search for lower electronic states, 3 runs (64 to 70 atoms): 19 to 409 s each on 16 vCPUs (AMD EPYC).", "r²SCAN+rVV10 single point on a slab in our DFT code, with a search for lower electronic states, 2 runs (64 to 70 atoms): 123 to 231 s each on 16 vCPUs (AMD EPYC).", "optB88-vdW single point on a slab in our DFT code, with a search for lower electronic states, 2 runs (64 to 70 atoms): 37 to 56 s each on 16 vCPUs (AMD EPYC).", "RPBE single point on a slab in our DFT code, with a search for lower electronic states, 2 runs (64 to 70 atoms): 32 to 59 s each on 16 vCPUs (AMD EPYC).", "searches for saddles and their ends with a learned potential, and not DFT (70 atoms): 7 s on one shared H100.", "rev-vdW-DF2 force constants of an adsorbate by finite differences in our DFT code (70 atoms): 667 s on 16 vCPUs (AMD EPYC)."]}